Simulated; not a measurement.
{"formula": "KLaUS4", "space_group": "Imma", "property": "effective masses", "method": {"name": "r²SCAN+rVV10 without spin–orbit coupling or phonons, as the bare bands' conductivity masses, averaged over each edge's carriers at 300 K", "program": "The DFT code and BoltzTraP2 26.3.1"}, "notes": ["A carrier's mass is the harmonic mean over directions.", "The distance to the next band is the least at one k-point, among the states within 0.1 eV of the edge.", "The masses are averaged over magnetic domains.", "The moments are held in their order, which a real crystal may have lost at 300 K. Another order, even of nearly the same energy, can halve or double a heavy mass.", "Values are capped at 50 mₑ. A heavier mass is only rough, and the interpolation's noise can make it far too light.", "In reality an actinide's 5f bands are much changed by spin–orbit coupling and by correlation, which are left out, so the figures for any edge that is made of them are only a rough guide.", "The remaining notes are on the crystal's structure and ground state.", "A partly filled 5f shell has several states in r²SCAN, and a calculation can end in one that is up to 0.1 eV per atom above the lowest, with another gap and another ranking of the magnetic orders.", "The ground state's moments on uranium are the spins alone, without the orbital moments that spin–orbit coupling brings. The real moments on uranium, and their order, may be quite different, or they may vanish.", "r²SCAN puts the filled 5f levels of uranium too high and the empty ones too low, so the real gap may be much wider than r²SCAN's.", "The ground state's two gaps alone don't show whether spin–orbit coupling has inverted the bands.", "With spin–orbit coupling a gap in r²SCAN+rVV10 is usually too narrow, unless the bands are inverted, so it needn't be nearer the real one than the gap without.", "r²SCAN+rVV10 can choose the wrong magnetic order, or give one to a crystal that really has none."], "caution": "Some of these results are doubtful; see the notes after them.", "structure": {"cell": {"a": 8.386, "b": 8.705, "c": 12.036}, "sites": [["K", "4e", 0, 0.25, 0.6288], ["La", "4a", 0, 0, 0], ["U", "4c", 0.25, 0.25, 0.25], ["S", "8h", 0, 0.0459, 0.2396], ["S", "8i", 0.2232, 0.25, 0.0269]], "relaxed_in": "r²SCAN+rVV10", "starting_structure": "a calculated one from the Alexandria database"}, "values": {"electron_mass_mₑ": 5.4, "electron_masses_by_direction_mₑ": {"along a": 4.4, "along c": 4.7, "along b": 9.0}, "electron_density_of_states_mass_mₑ": 5.1, "effective_density_of_conduction_states_at_300_K_per_cm3": 2.9e+20, "distance_to_the_next_conduction_band_of_its_spin_eV": 0.0, "hole_mass_mₑ": 3.7, "hole_masses_by_direction_mₑ": {"along a": 1.3, "along c": "over 50", "along b": "over 50"}, "hole_density_of_states_mass_mₑ": 5.1, "effective_density_of_valence_states_at_300_K_per_cm3": 2.9e+20, "distance_to_the_next_valence_band_of_its_spin_eV": 0.1}, "ground_state": {"method": "r²SCAN+rVV10", "program": "dft", "energy_above_hull_meV_per_atom": 121, "magnetic_order": "antiferromagnetic"}, "notes_on_the_results": {"notes": ["Spin–orbit coupling, which is left out, takes much of r²SCAN+rVV10's gap, so the real masses may be far from these, and even several times lighter.", "Holes: 1.28 mₑ along a, 65 along c and 120 along b, with a harmonic mean of 3.72. Their density-of-states mass, with all bands and valleys, is 5.12 mₑ. At the edge's own wavevector, the next band of its spin lies 0.17 eV lower. Among the states within 0.1 eV of the edge, that vertical distance falls to about 0.10 eV.", "The gap of these bands, 0.65 eV, is well under HSE06's, 2.53, so their edges may be other states than the real ones, or have other shapes.", "The magnetic cell is twice as large as the crystal's primitive cell. That folds the bands, so the next band can be the same one, brought from another wavevector."], "on_the_method": {"known_error": "We have no test on magnets or on bands as narrow as its electrons' and holes', whose masses depend strongly on the functional, and whose real carriers often hop as small polarons."}}, "run_times": {"this_property": ["r²SCAN+rVV10 single point with band energies, 5 runs (28 atoms, 64 k-points, spin-polarised): from 4.3 min (bands at 21 k-points) to 12 min (bands at 320 k-points) on 16 vCPUs (Intel Xeon), summing to 40 min.", "BoltzTraP2, band interpolation and Boltzmann transport (28 atoms, 16 bands, 409 irreducible k-points): 4 s on 4 vCPUs (Intel Xeon).", "Together these used 11 vCPU-hours."]}}